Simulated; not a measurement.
{"formula": "Am4Cm6O19", "space_group": "Cm", "property": "plasma frequency and Fermi velocity", "method": {"name": "r²SCAN", "program": "The DFT code and BoltzTraP2 26.3.1", "known_error": "In our tests on 28 metals, its plasma frequencies missed the measured ones by 13% in the median and were mostly too high, most of all in the magnets Fe and FeSn, at 1.7 and 2.6 times the measured."}, "notes": ["BoltzTraP2 interpolated the bands from 3441 irreducible k-points. The sums over the Fermi surface are at 300 K, without spin–orbit coupling. The plasma frequency is Drude's, unscreened. All electrons are taken to have one mean free path λ, which isn't calculated. Correlations that make electrons heavier are left out.", "In reality an actinide's 5f bands are much changed by spin–orbit coupling and by correlation, which are left out, so these figures are only a rough guide wherever those bands reach the Fermi level.", "These are the figures of the magnetic order that is given, and can change much with that order.", "The remaining notes are on the crystal's structure and ground state.", "Nearly all the compounds of Am and Cm from which the hull is built are copies of like elements' compounds, so a missing competing phase is likelier than usual.", "A partly filled 5f shell has several states in r²SCAN, and a calculation can end in one that is up to 0.1 eV per atom above the lowest, with another gap and another ranking of the magnetic orders. In our tests against measurement, r²SCAN bound trivalent americium too weakly, by about 0.8 eV for each Am atom, and tetravalent by 0.4. So it can make americium divalent where it really isn't.", "The ground state's moments on americium are the spins alone, without the orbital moments that spin–orbit coupling brings. In trivalent americium, the usual kind, the orbital moment cancels the spin, so americium may really have no moment.", "r²SCAN can give a metal moments that are too large, or that the real one lacks, and can choose the wrong order."], "caution": "The crystal's structure or ground state is in some doubt; see the notes after the results.", "values": {"plasma_frequency_eV": 0.82, "rms_fermi_velocity_1e5_m_per_s": 1.07, "resistivity_times_mean_free_path_1e-16_ohm_m2": 87.0, "lowest_plasma_frequency_eV": 0.43, "highest_plasma_frequency_eV": 0.99, "resistivity_times_mean_free_path_along_best_axis_1e-16_ohm_m2": 65.4, "resistivity_times_mean_free_path_along_worst_axis_1e-16_ohm_m2": 217, "spin_polarisation_of_current_percent": 100}, "structure": {"cell": {"a": 6.643, "b": 19.153, "c": 6.646, "beta": 109.22}, "sites": [["Am", "4b", 0, 0.199, 0], ["Am", "4b", 0.0035, 0.2988, 0.502], ["Cm", "2a", 0.0268, 0, 0.0048], ["Cm", "2a", 0.4982, 0, 0.4779], ["Cm", "4b", -0.0015, 0.3918, 0.0052], ["Cm", "4b", 0.0028, 0.0987, 0.5003], ["O", "2a", 0.1334, 0, 0.3685], ["O", "2a", 0.4013, 0, 0.1013], ["O", "2a", 0.8611, 0, 0.643], ["O", "4b", 0.1284, 0.2969, 0.8688], ["O", "4b", 0.1187, 0.3934, 0.376], ["O", "4b", 0.1369, 0.1954, 0.3734], ["O", "4b", 0.1273, 0.1069, 0.8825], ["O", "4b", 0.3571, 0.406, 0.1055], ["O", "4b", 0.373, 0.2949, 0.6226], ["O", "4b", 0.379, 0.2082, 0.1307], ["O", "4b", 0.3994, 0.0924, 0.6493]], "relaxed_in": "r²SCAN", "starting_structure": "a guess, made by putting other elements into another crystal's structure, with its cell estimated from like compounds, by learned potentials and a fit to DFT's volumes"}, "ground_state": {"method": "r²SCAN", "program": "dft", "energy_above_hull_meV_per_atom": 18, "magnetic_order": "ferromagnetic"}, "notes_on_the_results": {"notes": ["The plasma frequency is 0.99 eV at 16° from a, 0.91 at 16° from the normal to the ab plane and 0.43 along b, with a root mean square of 0.82.", "The resistivity times λ is 65.4 × 10⁻¹⁶ Ω m² normal to the bc plane, 68.6 along c and 217 along b, with a harmonic mean of 87.0.", "The mean plasma frequency is 0.82 eV for the majority spin and 0.00 eV for the minority spin, which add in squares. In these sums the two spins have 0.31 and 0.00 states per eV and atom. With one relaxation time, the current's spin polarisation is 100%, in favour of the majority spin.", "The remaining notes are on the crystal's structure and ground state.", "r²SCAN puts the filled 5f levels of americium too high and the empty ones too low, which can close a gap, and then makes its magnetic order unreliable. Such salts are usually insulators, so the real crystal may well have a gap.", "Spin–orbit coupling takes the ground state's density of states at the Fermi level from 0.33 to 0.41 per eV per atom."]}, "run_times": {"this_property": ["r²SCAN single point with band energies, 39 runs (29 atoms, 240 k-points, spin-polarised): from 4.8 min (bands at 151 k-points) to 42 min (bands at 181 k-points) on 16 vCPUs, summing to 7.2 h.", "BoltzTraP2, band interpolation and Boltzmann transport, 4 runs (29 atoms, 18 bands): from 3 s (180 irreducible k-points) to 13 s (1,194 irreducible k-points) on 4 vCPUs (AMD EPYC), summing to 28 s.", "BoltzTraP2, band interpolation and Boltzmann transport (29 atoms, 18 bands, 3,441 irreducible k-points): 34 s on 32 vCPUs (Intel Xeon).", "Together these used 115 vCPU-hours."]}}